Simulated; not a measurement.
{"formula": "Ba7Fe(BO3)6", "space_group": "R-3", "property": "lattice thermal conductivity", "of": {"temperature_K": 300}, "method": {"name": "the phonons' Boltzmann equation with three-phonon, four-phonon and isotope scattering but none by electrons or spins, and wave-like tunnelling between branches, on forces from r²SCAN+U", "program": "The DFT code, phono3py 4.13 and FourPhonon 1.3, with our own scripts for the force constants", "known_error": "In our test on six metals, against the lattice's part in published calculations that have the electrons' scattering, three came within 15% and three were about 2 to 4 times too high, and four carbides and nitrides that we checked for their high values were 4 to 9 times too high."}, "notes": ["The crystal is taken as perfectly ordered, and any mixing of its elements on one kind of site, as in a solid solution, would usually lower the conductivity, and greatly if their masses differ widely.", "The conductivity is a mean over directions, for the perfect lattice as it is at 0 K, whether or not that survives to this temperature.", "The force constants were fitted to the forces in 48 randomly displaced supercells, without the long-range forces of Born charges, which need a gap.", "The forces are those of the ferromagnetic state that was calculated, at 0 K. Heat that the spins carry is left out, and so is their scattering of phonons. That scattering would lower the lattice's part, above all where the spins are disordered.", "The strongest bonds set the cubic forces' share, which says little of a loosely held atom.", "The carriers' medians are weighted by the heat that each mode carries, and that of the free path needn't be the product of the other two. These medians follow whichever modes still carry the heat, so more scattering can raise them.", "Branches are counted from the lowest at each wavevector.", "The phonons' mesh has 135 wavevectors, and a listed mode's share of the heat is that of all its equivalent wavevectors together. The modes nearest Γ also stand for the longer waves that the mesh misses, so their shares, and those of the lowest frequencies, depend on the mesh.", "Tunnelling between branches is in the conductivity, and is left out of the shares of the heat and of the medians.", "An element's sites are numbered in the order in which the structure lists them.", "The heat capacity and the diffusivity too are the vibrations' alone.", "The supercells' electrons are smeared by 0.2 eV, which weakens any anomaly that comes from the Fermi surface.", "Wavevectors q are in the reciprocal axes of the conventional cell.", "The remaining notes are on the crystal's structure and ground state.", "r²SCAN+U can choose the wrong magnetic order, or give one to a crystal that really has none."], "caution": "Some of these results are doubtful; see the notes after them.", "values": {"conductivity_W_per_m_K": 1.0, "conductivity_by_axis_W_per_m_K": {"a": 1.0, "b": 1.0, "c": 1.1}, "isotopically_pure_conductivity_W_per_m_K": 1.0, "conductivity_in_100_nm_grains_W_per_m_K": 0.9, "conductivity_by_axis_within_one_100_nm_grain_W_per_m_K": {"a": 0.89, "b": 0.89, "c": 0.93}, "frequency_below_which_heat_is_carried_in_100_nm_grains_cm-1": {"50%": 40, "90%": 92}, "percent_of_heat_by_the_lowest_three_branches_in_100_nm_grains": 76, "lattice_thermal_diffusivity_mm2_per_s": 0.52, "isochoric_heat_capacity_MJ_per_m3_K": 1.99, "heat_carriers": {"median_free_path_nm": 15, "median_speed_km_per_s": 2.0, "median_lifetime_ps": 7.4, "percent_of_heat_capacity_that_carries_half_the_heat": 0.52}, "frequency_below_which_heat_is_carried_cm-1": {"50%": 38, "90%": 85}, "percent_of_heat_by_frequency_cm-1": {"0 to 40": 54, "40 to 60": 29, "60 to 80": 6, "80 to 100": 5, "100 to 120": 2, "over 120": 5}, "percent_of_heat_by_branch": {"1": 28, "2": 33, "3": 20, "4": 2, "5": 1, "6": 1, "7 to 96": 16}, "modes_that_carry_the_most_heat": [{"branch": 2, "at": "q = (1/3, 0, 0)", "equivalent_wavevectors": 6, "frequency_cm-1": 23, "speed_km_per_s": 2.4, "lifetime_ps": 15, "percent_of_heat": 8.4}, {"branch": 3, "at": "q = (1/3, 0, 0)", "equivalent_wavevectors": 6, "frequency_cm-1": 40, "speed_km_per_s": 3.3, "lifetime_ps": 7.5, "percent_of_heat": 8.2}, {"branch": 2, "at": "q = (0, 1/3, 1/5)", "equivalent_wavevectors": 6, "frequency_cm-1": 27, "speed_km_per_s": 2.1, "lifetime_ps": 17, "percent_of_heat": 6.3}, {"branch": 1, "at": "q = (1/3, 0, 0)", "equivalent_wavevectors": 6, "frequency_cm-1": 21, "speed_km_per_s": 2.2, "lifetime_ps": 12, "percent_of_heat": 5.6}, {"branch": 3, "at": "q = (0, 0, 1/5)", "equivalent_wavevectors": 2, "frequency_cm-1": 34, "speed_km_per_s": 4.3, "lifetime_ps": 13, "percent_of_heat": 5.5}, {"branch": 1, "at": "q = (1/3, 0, 1/5)", "equivalent_wavevectors": 6, "frequency_cm-1": 28, "speed_km_per_s": 2.1, "lifetime_ps": 13, "percent_of_heat": 5.0}, {"branch": 1, "at": "q = (0, 1/3, 1/5)", "equivalent_wavevectors": 6, "frequency_cm-1": 25, "speed_km_per_s": 2.0, "lifetime_ps": 11, "percent_of_heat": 3.6}, {"branch": 2, "at": "q = (1/3, 0, 1/5)", "equivalent_wavevectors": 6, "frequency_cm-1": 30, "speed_km_per_s": 2.3, "lifetime_ps": 7.7, "percent_of_heat": 3.4}], "heat_capacity_weighted_anharmonic_linewidth_percent_of_frequency": 3.7, "cubic_forces_at_classical_thermal_displacements_percent_of_harmonic": 16, "four_phonon_percent_of_heat_carrying_phonons_scattering": 11, "tunnelling_percent_of_conductivity": 27}, "structure": {"cell": {"a": 13.056, "c": 9.61}, "sites": [["Ba", "3a", 0, 0, 0], ["Ba", "18f", 0.0425, 0.471, 0.3013], ["Fe", "3b", 0, 0, 0.5], ["B", "18f", 0.059, 0.1914, 0.2531], ["O", "18f", 0.0072, 0.254, 0.2057], ["O", "18f", 0.0367, 0.1479, 0.3893], ["O", "18f", 0.0395, 0.8645, 0.1712]], "relaxed_in": "r²SCAN+U (U = 2.5 eV on Fe)", "starting_structure": "a guess, made by putting other elements into another crystal's structure, and relaxing or resizing it with learned potentials"}, "ground_state": {"method": "r²SCAN+U", "program": "dft", "energy_above_hull_meV_per_atom": 5, "magnetic_order": "ferromagnetic", "kind_of_order_is_decided_in_this_method": false}, "notes_on_the_results": {"notes": ["In r²SCAN+U the crystal has no gap, or one of under 0.1 eV. Heat that electrons carry, which is most of a good metal's, is left out, and so is their scattering of phonons. In our test, InAs, InSb and black phosphorus, whose calculated gaps are under 0.1 eV, came within 13% of their measured conductivities. Cu, TiC and θ-TaN came within 15% of the lattice's part in published calculations that have that scattering, but W was 4 times as high. Al was about 2 to 3.5 times as high as published even without it. TiN, HfN, TaC and NbC, which were checked for their high values, were 4 to 9 times as high as published lattice parts.", "The conductivity would be 10% higher without four-phonon scattering, and unchanged in the relaxation-time approximation.", "Our own correction for the longest sound waves, which phono3py's mesh samples poorly, gives 16% of the conductivity.", "The grains' walls are taken to scatter every phonon. The conductivity in grains includes 0.28 W/(m K) of tunnelling, which was calculated again with the walls' scattering added to the modes' widths. The values by axis within one grain include tunnelling.", "Tunnelling isn't calculated again for the mean values without four-phonon scattering and with one isotope of each element, but is held at 0.28 W/(m K).", "By the fitted force constants, the lowest optical mode at Γ is 62 cm⁻¹, moving the atoms mostly perpendicular to c, with 87% of its kinetic energy on Ba (87% on Ba2) and 11% on O; and the lowest mode of the waves that double the cell, at q = (1/2, 0, 1/2), is 42 cm⁻¹, with 76% of its kinetic energy on Ba (76% on Ba2) and 16% on O. A mode can be low because its atoms are heavy, so these shares needn't show which atom is held most loosely.", "A separate calculation of its harmonic spectrum, by frozen waves, found no imaginary mode at its own wavevectors.", "The remaining notes are on the crystal's structure and ground state.", "The magnetic order is undecided, since the lowest states are too close to rank with confidence.", "The Fe ions lie on a symmetry axis and, by a rough count from the net moment, may have their d level partly filled. Uniform strains that split it led to no clearly lower state, but no run started from a Jahn–Teller distortion that alternates from ion to ion. So r²SCAN+U could have missed a gap that needs such a distortion, or an order of the orbitals or charges.", "The ground state's Fermi level lies less than 0.1 eV below a gap of about 2.4 eV, with 1 hole between them for every 32 atoms. A functional without exact exchange, or a high symmetry, can spread out a carrier that the real crystal traps.", "The crystal comes out as a metal with its U, which suits insulators: a U favours moments, and an order of charges or orbitals that would open a gap can be missed."]}, "run_times": {"this_property": ["Drawing of randomly displaced supercells: 2 s on 4 vCPUs (AMD EPYC).", "r²SCAN+U single point, 50 runs (spin-polarised): from 63 s (96 atoms, 12 k-points) to 28 min (160 atoms, 12 k-points) on 16 vCPUs (AMD EPYC), summing to 3.5 h.", "r²SCAN+U single point, 2 runs (160 atoms, 36 k-points, spin-polarised): 5.2 to 5.5 min each on 32 vCPUs (AMD EPYC).", "phono3py and FourPhonon, phonon Boltzmann transport with three-phonon scattering and randomly sampled four-phonon processes, after a fit of force constants to given forces (32 atoms, 135 three-phonon q-points): 6.0 min on 16 vCPUs (AMD EPYC).", "Together these used 63 vCPU-hours."]}}